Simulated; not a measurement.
{"formula": "Sr3Te4O11", "space_group": "P-1", "property": "electronic permittivity and Born charges", "method": {"name": "HSE06 perturbation theory, with the ions held, on the structure from r²SCAN", "program": "dft", "known_error": "In our tests of HSE06 on 19 crystals without moments, the electronic permittivity was typically 2% from the measured one, and at worst 35% too low."}, "notes": ["The indices and the reflectance, at normal incidence, hold well below the gap and above the vibrations, and the polarisability is by Clausius and Mossotti's relation. A single permittivity is a mean over directions, and the single index and the reflectance follow from the mean electronic permittivity. The principal indices are listed lowest first, and the birefringence is their spread.", "Tensors have x along a and y in the plane of a and b, and a Born tensor is that of the atom at its site's listed position, with a row for each direction of the field. An element's sites are numbered in the structure's order.", "The structure's stability wasn't tested in HSE06.", "The values leave out spin–orbit coupling.", "The remaining notes are on the crystal's structure and ground state.", "A measured crystal that otherwise matches it is reported with a distortion to a lower symmetry, which the calculated one lacks.", "The gap in r²SCAN is typically 20 to 30% too narrow, by our tests."], "structure": {"cell": {"a": 7.538, "b": 9.309, "c": 9.587, "alpha": 97.95, "beta": 109.67, "gamma": 101.83}, "sites": [["Sr", "2i", 0.1367, 0.4201, 0.1778], ["Sr", "2i", 0.2956, 0.5413, 0.6155], ["Sr", "2i", 0.3093, 0.0316, 0.1189], ["Te", "2i", 0.0139, 0.7521, 0.2736], ["Te", "2i", 0.0769, 0.8592, 0.7005], ["Te", "2i", 0.4596, 0.196, 0.547], ["Te", "2i", 0.4966, 0.6899, 0.0393], ["O", "2i", 0.0084, 0.9363, 0.8595], ["O", "2i", 0.0261, 0.649, 0.0989], ["O", "2i", 0.0474, 0.605, 0.3857], ["O", "2i", 0.1679, 0.2853, 0.4055], ["O", "2i", 0.1989, 0.7254, 0.7984], ["O", "2i", 0.2976, 0.3592, 0.8088], ["O", "2i", 0.3085, 0.8617, 0.3331], ["O", "2i", 0.3968, 0.3185, 0.1101], ["O", "2i", 0.4296, 0.1014, 0.8945], ["O", "2i", 0.4396, 0.597, 0.3732], ["O", "2i", 0.4795, 0.8091, 0.6243]], "relaxed_in": "r²SCAN", "starting_structure": "a measured one from the Crystallography Open Database"}, "values": {"electronic_permittivity": 3.55, "refractive_index": 1.89, "principal_refractive_indices": [1.803, 1.867, 1.981], "birefringence": 0.178, "reflectance_below_the_gap": 0.094, "electronic_polarisability_Å3_per_formula_unit": 33.2, "electronic_permittivity_tensor": [[3.65, -0.13, 0.28], [-0.13, 3.4, 0.03], [0.28, 0.03, 3.61]], "born_charges_e": [{"site": "Sr1", "mean": 2.6, "tensor": [[2.42, -0.11, -0.13], [0.16, 2.69, 0.19], [-0.16, 0.18, 2.69]]}, {"site": "Sr2", "mean": 2.69, "tensor": [[2.43, -0.02, -0.12], [-0.12, 3.02, -0.13], [-0.07, -0.18, 2.61]]}, {"site": "Sr3", "mean": 2.63, "tensor": [[2.53, -0.01, -0.04], [-0.09, 2.46, -0.21], [-0.09, -0.12, 2.89]]}, {"site": "Te1", "mean": 3.65, "tensor": [[5.3, 1.52, 0.93], [0.49, 2.47, 0], [1.62, 0.64, 3.19]]}, {"site": "Te2", "mean": 2.96, "tensor": [[3.16, -0.02, 0.46], [-0.07, 2.89, 0.69], [0.47, 0.67, 2.83]]}, {"site": "Te3", "mean": 3.39, "tensor": [[3.81, -1.41, 0.93], [-0.73, 2.75, 0.06], [0.95, -0.37, 3.62]]}, {"site": "Te4", "mean": 3.23, "tensor": [[2.82, -0.94, 0.93], [-0.89, 3.04, -0.29], [0.41, -0.34, 3.83]]}, {"site": "O1", "mean": -1.77, "tensor": [[-1.86, 0.05, 0.43], [0.41, -1.49, -0.47], [0.49, -0.01, -1.97]]}, {"site": "O2", "mean": -1.77, "tensor": [[-1.57, 0.22, 0.24], [0.16, -1.33, -0.16], [0.4, -0.58, -2.4]]}, {"site": "O3", "mean": -1.77, "tensor": [[-1.48, -0.05, 0.05], [0.16, -2.06, 0.42], [-0.18, 0.72, -1.76]]}, {"site": "O4", "mean": -2.09, "tensor": [[-2.45, -0.14, -0.95], [-0.24, -1.74, -0.03], [-1.27, -0.35, -2.09]]}, {"site": "O5", "mean": -1.95, "tensor": [[-2.02, 1.05, -0.89], [0.42, -2.02, 0.52], [-0.4, 0.66, -1.8]]}, {"site": "O6", "mean": -2.33, "tensor": [[-3.15, -0.49, -1.36], [0.34, -1.51, 0.33], [-1.58, -0.14, -2.34]]}, {"site": "O7", "mean": -2.36, "tensor": [[-3.78, -0.16, -1.13], [0.11, -1.52, 0.16], [-1.75, 0, -1.79]]}, {"site": "O8", "mean": -1.76, "tensor": [[-1.73, -0.1, 0.23], [0.2, -1.46, -0.15], [0.86, 0.21, -2.08]]}, {"site": "O9", "mean": -1.82, "tensor": [[-1.43, 0.42, 0.05], [-0.09, -2.55, -0.34], [-0.04, -0.48, -1.47]]}, {"site": "O10", "mean": -1.81, "tensor": [[-1.52, 0.4, 0.09], [-0.15, -2.29, -0.42], [-0.25, -0.71, -1.61]]}, {"site": "O11", "mean": -1.72, "tensor": [[-1.48, -0.21, 0.28], [-0.06, -1.35, -0.18], [0.6, 0.2, -2.32]]}]}, "ground_state": {"method": "r²SCAN", "program": "dft", "energy_above_hull_meV_per_atom": 0, "magnetic_order": "none"}, "notes_on_the_results": {"notes": ["The remaining notes are on the crystal's structure and ground state.", "The crystal's relaxation began in space group P1 with 36 atoms in the primitive cell, and ended within 0.03 Å of the higher symmetry of space group P-1."]}, "run_times": {"this_property": ["HSE06 single point (36 atoms, 6 k-points): 36 s on 16 vCPUs (AMD EPYC).", "HSE06 DFPT permittivity and Born charges with their ground state (36 atoms, 6 k-points, further k-points of its own for the field's response): 2.4 min on 32 vCPUs (AMD EPYC).", "Together these used 86 vCPU-minutes."]}}